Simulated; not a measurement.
{"formula": "Na2YMnO4", "space_group": "C2/c", "property": "effective masses", "method": {"name": "r²SCAN+U without spin–orbit coupling or phonons, as the bare bands' conductivity masses, averaged over each edge's carriers at 300 K", "program": "The DFT code and BoltzTraP2 26.3.1"}, "notes": ["A carrier's mass is the harmonic mean over directions.", "The distance to the next band is the least at one k-point, among the states within 0.1 eV of the edge.", "The moments are held in their order, which a real crystal may have lost at 300 K. Another order, even of nearly the same energy, can halve or double a heavy mass.", "These masses can depend strongly on the U, and with the same U two codes differed by a quarter in one of our tests. Real carriers in such a crystal may hop as small polarons, which are left out.", "The remaining notes are on the crystal's structure and ground state.", "In our tests on oxides, the gap in r²SCAN with a U missed measured ones by 0.5 eV on average, and was about as often too wide as too narrow.", "r²SCAN+U can choose the wrong magnetic order, or give one to a crystal that really has none."], "caution": "Some of these results are doubtful; see the notes after them.", "structure": {"cell": {"a": 9.07, "b": 8.944, "c": 6.571, "beta": 132.38}, "sites": [["Na", "4a", 0, 0, 0], ["Na", "4c", 0.25, 0.25, 0], ["Y", "4d", 0.25, 0.25, 0.5], ["Mn", "4b", 0, 0.5, 0], ["O", "8f", 0.011, 0.2774, 0.0308], ["O", "8f", 0.2232, 0.4964, 0.5174]], "relaxed_in": "r²SCAN+U (U = 1.7 eV on Mn)", "starting_structure": "a calculated one from the Alexandria database"}, "values": {"electron_mass_mₑ": 7.9, "electron_masses_by_direction_mₑ": {"along b": 4.2, "at 21° from the normal to the bc plane": 8.3, "at 21° from c": 47}, "electron_density_of_states_mass_mₑ": 8.2, "effective_density_of_conduction_states_at_300_K_per_cm3": 5.9e+20, "distance_to_the_next_conduction_band_of_its_spin_eV": 0.0, "hole_mass_mₑ": 8.3, "hole_masses_by_direction_mₑ": {"at 17° from [101]": 4.3, "at 7° from [10−1]": 13, "along b": 18}, "hole_density_of_states_mass_mₑ": 7.5, "effective_density_of_valence_states_at_300_K_per_cm3": 5.2e+20, "distance_to_the_next_valence_band_of_its_spin_eV": 0.0}, "ground_state": {"method": "r²SCAN+U", "program": "dft", "energy_above_hull_meV_per_atom": 70, "magnetic_order": "antiferromagnetic"}, "notes_on_the_results": {"notes": ["The magnetic cell is twice as large as the crystal's primitive cell. That folds the bands, so the next band can be the same one, brought from another wavevector."], "on_the_method": {"known_error": "We have no test on magnets or on bands as narrow as its electrons' and holes', whose masses depend strongly on the functional and the U, and whose real carriers often hop as small polarons."}}, "run_times": {"this_property": ["r²SCAN+U single point with band energies, 5 runs (32 atoms, 96 k-points, spin-polarised): from 66 s (bands at 56 k-points) to 3.3 min (bands at 320 k-points) on 16 vCPUs (Intel Xeon), summing to 9.3 min.", "BoltzTraP2, band interpolation and Boltzmann transport (32 atoms, 14 bands, 324 irreducible k-points): 7 s on 4 vCPUs (Intel Xeon).", "Together these used 2.5 vCPU-hours."]}}